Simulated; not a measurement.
{"formula": "KCaBeBr5", "space_group": "C2/c", "property": "effective masses", "method": {"name": "r²SCAN+rVV10 without spin–orbit coupling or phonons, as the bare bands' conductivity masses, averaged over each edge's carriers at 300 K", "program": "The DFT code and BoltzTraP2 26.3.1", "known_error": "We have no test on bands as narrow as its holes', whose masses depend strongly on the functional, and whose real carriers often hop as small polarons, while in our tests the electrons' masses of 12 semiconductors were 8% off HSE06's."}, "notes": ["A carrier's mass is the harmonic mean over directions.", "The distance to the next band is the least at one k-point, among the states within 0.1 eV of the edge.", "The remaining notes are on the crystal's structure and ground state.", "The gap of a halide in r²SCAN+rVV10 is typically 25 to 35% too narrow, by our tests."], "values": {"electron_mass_mₑ": 0.46, "electron_masses_by_direction_mₑ": {"along b": 0.41, "at 14° from the normal to the ab plane": 0.47, "at 14° from a": 0.51}, "electron_density_of_states_mass_mₑ": 0.43, "effective_density_of_conduction_states_at_300_K_per_cm3": 7.2e+18, "conduction_bottom_at": "Γ", "distance_to_the_next_conduction_band_eV": 0.22, "hole_mass_mₑ": 3.9, "hole_masses_by_direction_mₑ": {"at 8° from the normal to the bc plane": 2.1, "at 8° from c": 6.0, "along b": 7.6}, "hole_density_of_states_mass_mₑ": 5.5, "effective_density_of_valence_states_at_300_K_per_cm3": 3.2e+20, "valence_top_at": "Γ", "distance_to_the_next_valence_band_eV": 0.0}, "structure": {"cell": {"a": 9.128, "b": 12.069, "c": 9.885, "beta": 114.18}, "sites": [["K", "4e", 0, 0.3575, 0.25], ["Ca", "4a", 0, 0, 0], ["Be", "4e", 0, 0.6859, 0.25], ["Br", "4e", 0, 0.0986, 0.25], ["Br", "8f", 0.1231, 0.2134, 0.6435], ["Br", "8f", 0.1699, 0.4194, 0.9295]], "relaxed_in": "r²SCAN+rVV10", "starting_structure": "a calculated one from the Alexandria database"}, "ground_state": {"method": "r²SCAN+rVV10", "program": "dft", "energy_above_hull_meV_per_atom": 34, "magnetic_order": "none"}, "run_times": {"this_property": ["r²SCAN+rVV10 single point with band energies, 5 runs (16 atoms, 3×3×3 k-mesh): from 12 s (bands at 240 k-points) to 31 s (bands at 320 k-points) on 16 vCPUs, summing to 1.8 min.", "r²SCAN+rVV10 single point with band energies (16 atoms, 3×3×3 k-mesh, bands at 1 k-point): 11 s on 4 vCPUs (Intel Xeon).", "BoltzTraP2, band interpolation and Boltzmann transport (16 atoms, 11 bands, 457 irreducible k-points): 6 s on 4 vCPUs (Intel Xeon).", "Together these used 30 vCPU-minutes."]}}